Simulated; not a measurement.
{"formula": "Ti5TaAl2", "space_group": "Pbam", "property": "orbital make-up of the electronic states", "method": {"name": "r²SCAN, with Löwdin's projections of the states", "program": "our DFT code", "known_error": "In our tests on 61 crystals, our DFT code and VASP agreed within 0.05 eV on a centre and 1 point on a share nine times in ten, but another choice of orbitals often changes a share by 10 to 60% of itself, and typically moves a centre by 0.1 eV, or by 0.3 for an early metal's d and 0.7 for a metal's p."}, "notes": ["Our DFT code projects the states on free atoms' orbitals, made orthogonal by Löwdin's method, and our own script averages over energy, so counts and shares are approximate.", "A shell's centre is the mean energy of the middle 80% of its filled states, over all its element's atoms, and its marks are the means around their 10% and 90% points. Its count includes its share of the bonds, so a formally empty shell has one too.", "Energies are from the Fermi level, and states are counted down to −17 eV. A shell may have gaps between its marks, so its centre is a mean and needn't be a level. Weight in a distant band can pull a mark far out, and the centre too.", "Densities of states are of both spins, and are converged to about 5%, except beside narrow peaks and in dips. Those at the Fermi level are averaged over about 0.1 eV, so beside a steep edge they take in its tail.", "The rest of the states lies in shells that aren't named, such as most elements' outer s, or in no orbital, as between the atoms. Most metals' empty p shells aren't projected on, so their neighbours' counts and shares take in part of that weight.", "These states are calculated without spin–orbit coupling, which would split Ta 5d."], "caution": "The crystal's structure or ground state is in some doubt; see the notes after the results.", "values": {"filled_shells": {"Ti 3d": {"electrons_per_atom": 2.9, "centre_eV": -1.4, "lower_mark_eV": -3.4, "upper_mark_eV": -0.3}, "Ta 5d": {"electrons_per_atom": 4.2, "centre_eV": -1.88, "lower_mark_eV": -4.0, "upper_mark_eV": -0.5}, "Al 3p": {"electrons_per_atom": 2.6, "centre_eV": -2.69, "lower_mark_eV": -4.8, "upper_mark_eV": -1.2}}, "states_at_the_fermi_level_per_eV_per_atom": 0.76, "mean_states_per_eV_per_atom_in_ranges_from_the_fermi_level": {"−1.5 to 0 eV": 0.92, "−0.3 to 0 eV": 0.9, "0 to 0.3 eV": 1.05, "0 to 1.5 eV": 0.9}, "shares_at_the_fermi_level_percent": {"Ti 3d": 72, "Ta 5d": 12, "Al 3p": 6, "the rest": 10}, "states_at_the_fermi_level_per_eV_per_atom_of_its_element": {"Ti 3d": 0.87, "Ta 5d": 0.72, "Al 3p": 0.19}}, "structure": {"cell": {"a": 5.733, "b": 11.464, "c": 4.052}, "sites": [["Ti", "2a", 0, 0, 0], ["Ti", "4g", 0.0071, 0.2494, 0], ["Ti", "4h", 0.2438, 0.6249, 0.5], ["Ta", "2c", 0, 0.5, 0], ["Al", "4h", 0.2446, 0.8748, 0.5]], "relaxed_in": "r²SCAN", "starting_structure": "a calculated one from the Alexandria database"}, "ground_state": {"method": "r²SCAN", "program": "our DFT code", "energy_above_hull_meV_per_atom": 39, "magnetic_order": "antiferromagnetic", "kind_of_order_is_decided_in_this_method": false}, "notes_on_the_results": {"notes": ["Within 1.5 eV of the Fermi level the density of states, per eV and atom and averaged over about 0.1 eV, is highest (1.63) at +0.55 eV. It stays above half of that from +0.03 to +0.83 eV. Within 1.5 eV of the Fermi level it is lowest (0.23) at +1.05 eV.", "The remaining notes are on the crystal's structure and ground state.", "The magnetic order is undecided, since the lowest states are too close to rank with confidence. Only some starts reach its moments, and DFT often gives such a metal moments that the real one lacks, so this one's may not be real."]}, "run_times": {"this_property": ["Our DFT code, r²SCAN single point with density of states (32 atoms, 90 k-points, 576-point k-mesh for the density of states, spin-polarised): 4.2 min on 16 vCPUs (AMD EPYC)."]}}